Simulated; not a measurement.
{"formula": "Rb2CuHgCl6", "space_group": "I4/mmm", "property": "band gap", "method": {"name": "HSE06, without phonons or spin–orbit coupling, but for the values that name the coupling", "program": "dft", "known_error": "In our tests on 44 magnetic insulators of 3d metals, HSE06 missed the measured gap, mostly an edge of absorption, by 0.7 eV on average, and was usually too wide."}, "notes": ["Whether the gap is direct is judged in the zone of the magnetic cell, which is twice as large as the crystal's primitive cell and folds its bands.", "That is with the moments along c, and is only an estimate, since a magnet's band edges may be other states in the two methods.", "The remaining notes are on the crystal's structure and ground state.", "r²SCAN binds monovalent Cu in halides too weakly against divalent Cu and the metal, by 0.3 to 0.5 eV for each Cu atom in our tests against measurement. So it makes the real CuCl, CuBr and CuI unstable, and halides with less Cu too stable.", "r²SCAN+rVV10 can choose the wrong magnetic order, or give one to a crystal that really has none."], "values": {"band_gap_eV": 2.14, "gap_type": "indirect", "least_direct_gap_eV": 2.19, "band_gap_with_spin_orbit_eV": 2.13, "sizes_of_the_largest_moments_within_atomic_spheres_μB": {"Cu": 0.62}}, "structure": {"cell": {"a": 7.202, "c": 10.282}, "sites": [["Rb", "4d", 0, 0.5, 0.25], ["Cu", "2a", 0, 0, 0], ["Hg", "2b", 0, 0, 0.5], ["Cl", "4e", 0, 0, 0.2676], ["Cl", "8h", 0.2242, 0.2242, 0]], "relaxed_in": "r²SCAN+rVV10", "starting_structure": "a calculated one, made by putting other elements into a structure from the Materials Project or the Crystallography Open Database and relaxing it with the learned potential PET-OMat"}, "ground_state": {"method": "r²SCAN+rVV10", "program": "dft", "energy_above_hull_meV_per_atom": 14, "band_gap_eV": 0.74, "band_gap_with_spin_orbit_eV": 0.73, "magnetic_order": "antiferromagnetic"}, "notes_on_the_results": {"notes": ["The gap with spin–orbit coupling is HSE06's, less the 0.01 eV that the coupling takes from the gap in r²SCAN+rVV10 on this structure."]}, "run_times": {"this_property": ["HSE06 single point with band energies (20 atoms, 15 k-points, bands at 9 k-points, spin-polarised): 87 s on 16 vCPUs (Intel Xeon)."]}}